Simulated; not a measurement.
{"formula": "Ni3In2S2", "space_group": "R-3m", "property": "surface energy and work function", "of": {"face": "(1 0 -1 1)", "terminations": ["NiIn, with S at 0.98 Å beneath it as cut", "S, with Ni2In at 1.22 Å beneath it as cut"]}, "method": {"name": "r²SCAN on a slab", "program": "dft", "known_error": "In our r²SCAN tests, work functions were 0.2 eV too low on average and up to 0.7 (37 faces of 16 crystals), and five elements' mean surface energies within 21% of measurement; compounds' are untested."}, "notes": ["The slab has no spin, so any moment that Ni would take up at the face is left out.", "The surface stress is rough: in our test on one face of a metal, it went from 0.8 to 1.9 N/m with the mesh and the thickness.", "The cut breaks 11.7 Ni–In (2.69 to 2.73 Å), 7.8 Ni–Ni (2.69 Å), 3.9 In–S (3.01 Å) and 3.9 Ni–S (2.15 Å) bonds per nm², besides 7.8 In–S (3.19 Å) contacts, for the two new faces together.", "The slab's two sides differ, so its energy and stress are their means, and any pair of numbers is in the order of the terminations.", "The slab is bare and stoichiometric. A learned potential (PET-OMat) chose its cut and starting positions, from which r²SCAN relaxed it, with its middle held. A reconstruction may have been missed, and no other thickness was tried."], "values": {"mean_surface_energy_J_per_m2": 1.13, "work_function_eV": [4.46, 5.29], "mean_tensile_surface_stress_averaged_over_directions_N_per_m": 0.9, "outer_atoms_move_out_from_slab_middle_A": [{"In": 0.02, "Ni": -0.24}, {"S": -0.01}]}, "structure": {"cell": {"a": 5.375, "c": 13.486}, "sites": [["Ni", "9d", 0.5, 0, 0.5], ["In", "3a", 0, 0, 0], ["In", "3b", 0, 0, 0.5], ["S", "6c", 0, 0, 0.277]], "relaxed_in": "r²SCAN", "starting_structure": "a calculated one from the Materials Project", "slab": {"atoms": 28, "thickness_A": 17.6, "surface_cell": {"a": 5.37, "b": 5.46, "gamma": 119.5}}}, "ground_state": {"method": "r²SCAN", "program": "dft", "energy_above_hull_meV_per_atom": 0, "magnetic_order": "none"}, "notes_on_the_results": {"notes": ["Another cut of this face gives 1.01 J/m²."]}, "run_times": {"this_property": ["The learned potential PET-OMat, first guess at the structure, which DFT may not use (7 atoms): 9 s on 4 vCPUs (AMD EPYC).", "The learned potential PET-OMat, screening and relaxations of candidate slabs, 3 runs (at most 112 atoms): from 47 s (1 face) to 5.6 min (12 faces) on 16 vCPUs, summing to 7.4 min.", "r²SCAN relaxation in a fixed cell, 5 runs (cell with vacuum): from 32 s (28 atoms, 49 k-points, 5 steps) to 1.8 min (56 atoms, 28 k-points, 8 steps) on 16 vCPUs (AMD EPYC), summing to 5.5 min.", "r²SCAN single point, 7 runs: from 42 s (28 atoms, 121 k-points, cell with vacuum) to 1.9 min (56 atoms, 66 k-points, cell with vacuum) on 16 vCPUs (AMD EPYC), summing to 8.8 min.", "r²SCAN single point, 3 runs (7 atoms): from 59 s (1,815 k-points) to 2.1 min (1,870 k-points) on 4 vCPUs (AMD EPYC), summing to 5.1 min.", "Together these used 6.2 vCPU-hours.", "These runs were for 5 cuts of its faces together."]}}